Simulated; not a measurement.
{"reaction": "CaCp2 + H2O → CaCp(OH) + CpH", "what": "Exchange of Cp in bis(cyclopentadienyl)calcium with H2O, in the gas", "ligands": {"Cp": "cyclopentadienyl", "OH": "hydroxo"}, "about": "Each species is calculated as one uncharged molecule in vacuum, in its lowest form found, whatever its form in a real solid, liquid or vapour. Molecules are chosen to fill series, and some have never been made.", "series": ["Exchange of Cp in MCp2 with H2O, in the gas", "Exchange of X in CaX2 with H2O, in the gas"], "method": {"program": "The DFT code, in Gaussian basis sets, with all electrons and scalar relativity (X2C).", "structures": "Shapes, conformers and spins were searched with the learned potential OrbMol-v2. The lowest few of each spin were then relaxed in PBE0-D3(BJ), which also gave the harmonic vibrations. That used x2c-TZVPPall on C and H, and the energies' basis on other atoms.", "energies": "Single points on those structures, each with a search for lower electronic states, in x2c-TZVPPall (quadruple zeta from K on) with added diffuse functions, and with no counterpoise correction. Open shells are unrestricted, and so is a singlet where that lowers it. Each species has the spin that is lowest in ωB97M-V, which is the main method. ωB97M(2) is a double hybrid.", "CCSD(T)": "On restricted Hartree–Fock orbitals, in x2c-TZVPPall, plus MP2's change on going to x2c-QZVPPall with added diffuse functions. Hf to Hg instead have cc-pwCVTZ-PP and cc-pwCVQZ-PP, with core potentials. The valence is correlated, with any shells just under it, and the rest is frozen. It isn't extrapolated to a complete basis.", "thermal_terms": "An ideal gas at 1 bar, of rigid rotors with PBE0-D3(BJ)'s unscaled harmonic vibrations. The entropy of modes under about 100 cm⁻¹ is damped by Grimme's formula. Only one conformer counts, so entropies and free energies of floppy molecules are rough. All the methods share these terms, and the spin–orbit shift.", "charges_and_bond_orders": "Intrinsic charges and spin populations come from the DFT code's own form of intrinsic atomic orbitals, and bond orders are Wiberg–Mayer indices in similar orbitals.", "spin_orbit_coupling": "Only degenerate radicals' first-order lowering is counted, from their PBE0 orbitals, or for a free atom from the DFT code's built-in PBE atom."}, "check_against_measurements": "This reaction counts as unchecked, as the check had too few cases like it. On 30 measured exchange enthalpies (nearly all the mean, per ligand, of replacing all of a centre's halides, methyls or hydrides with HF or water), ωB97M-V is off by a mean of 5 kJ/mol (11%), and passes the marks that were set beforehand.", "check_of_the_search": "Of 139 random reactions that were searched again, with 2.5 times the effort and other random starts, 0 of 263 species and 2 of 32 saddles came out over 4 kJ/mol lower. The largest fall in a barrier was 41 kJ/mol (13%). The reaction enthalpies moved by a mean of 0.1 kJ/mol (0.04%). That leaves out 1 whose repeat hadn't ended.", "products_less_reactants": {"enthalpy_at_298_K_kJ_per_mol": {"ωB97M-V": 62.9, "PBE0-D3(BJ)": 67.5, "r²SCAN-D4": 63.0, "ωB97M(2)": 65.4, "CCSD(T)": 67.9}, "agreement": "The 5 values agree on its sign. They span 5 kJ/mol, or 8% of ωB97M-V's.", "its_parts_kJ_per_mol": {"ωB97M-V electronic energy": 65.2, "spin–orbit shift": 0.0, "PBE0-D3(BJ) zero-point energy": 1.3, "heating to 298 K": -3.5}, "PBE0-D3(BJ)_entropy_at_298_K_J_per_mol_K": 24, "ωB97M-V_Gibbs_energy_at_1_bar_kJ_per_mol": {"298 K": 56, "500 K": 50, "700 K": 44}, "D3(BJ)_dispersion's_part_of_PBE0's_value_kJ_per_mol": 6.2}, "barrier": {"path": "One step, in the reactant's spin, in which one molecule of the co-reactant binds to the centre, and passes a hydrogen to the leaving ligand's donor atom. No other mechanism was searched, and one may be faster. Any complex of the two reactants isn't calculated here. Where a Lewis acid meets a base such as NH3 or H2O, the barrier from their complex can be higher by 100 kJ/mol or more.", "search": "It's the lowest found in 24 tries with the learned potential OrbMol-v2, refined in PBE0-D3(BJ). Only the potential's own saddle, which lies close by, was followed downhill to both sides.", "check_against_measurements": "This kind of step is unchecked, as the check had no such case. A check on 9 measured activation energies (of β-hydride elimination from alkyls of B, Al and Ga, and of the decay of SiH4, Si2H6 and GeH4) missed its marks, as only 5 gave a saddle in PBE0. With ωB97M-V added for such saddles, 9 of the same cases give one, and ωB97M-V is off by a mean of 10 kJ/mol (6.3%), and most on Si2H6, whose saddle lies under its products. Its changes between like molecules are 83% off, and too few are clear for a verdict.", "notes": ["In enthalpy the saddle lies below the separate products, so parting those takes more than this barrier."], "from_the_separate_reactants_to_the_saddle_without_tunnelling": {"enthalpy_at_298_K_kJ_per_mol": {"ωB97M-V": 24.7, "PBE0-D3(BJ)": 17.4, "r²SCAN-D4": 2.4, "ωB97M(2)": 24.3, "CCSD(T)": 24.8}, "agreement": "The 5 values leave its sign open, as at least one is within 4 kJ/mol of zero. They span 22 kJ/mol, or 91% of ωB97M-V's.", "its_parts_kJ_per_mol": {"ωB97M-V electronic energy": 34.2, "spin–orbit shift": 0.0, "PBE0-D3(BJ) zero-point energy": -5.6, "heating to 298 K": -3.9}, "PBE0-D3(BJ)_entropy_at_298_K_J_per_mol_K": -132, "ωB97M-V_Gibbs_energy_at_1_bar_kJ_per_mol": {"298 K": 64, "500 K": 92, "700 K": 119}, "D3(BJ)_dispersion's_part_of_PBE0's_value_kJ_per_mol": -10.0}, "saddle_in_PBE0-D3(BJ)": {"imaginary_wavenumber_cm⁻¹": 708, "breaking": [{"bond": "O–H", "length_Å": 1.427, "order": 0.29}, {"bond": "Ca–C", "length_Å": 2.899, "order": 0.0}], "forming": [{"bond": "C–H", "length_Å": 1.268, "order": 0.55}, {"bond": "Ca–O", "length_Å": 2.139, "order": 0.23}], "moving_hydrogen's_intrinsic_charge_e": 0.26, "centre's_intrinsic_charge_e": 1.87, "atoms_Å": "Ca 0.000 0.000 0.000; C 2.569 0.216 -0.386; C 2.075 1.534 -0.487; C 1.625 1.929 0.788; C 1.835 0.857 1.677; C 2.420 -0.203 0.952; H 3.007 -0.363 -1.187; H 2.076 2.145 -1.379; H 1.212 2.895 1.045; H 1.619 0.858 2.737; H 2.727 -1.158 1.356; C -2.890 -0.133 -0.195; C -2.619 0.163 1.208; C -2.043 1.400 1.301; C -1.983 1.977 -0.020; C -2.524 1.087 -0.907; H -3.803 -0.661 -0.467; H -2.810 -0.516 2.027; H -1.684 1.873 2.204; H -1.574 2.949 -0.258; H -2.630 1.232 -1.973; O -0.872 -1.770 -0.825; H -2.055 -1.021 -0.547; H -1.015 -2.631 -1.207"}}, "rates": {"method": "Transition-state theory for this one path, with no tunnelling or recrossing, for a free precursor molecule in 100 Pa of the co-reactant. It's capped where the step or its reverse would outrun the collisions of hard spheres 5 Å across. Where the two bind by over about 90 kJ/mol, most of the precursor can be held as their complex, and reacts more slowly than this. It's the forward rate alone, in the high-pressure limit, so a small molecule at a reactor's pressure can be far slower, and a surface far faster. The rates aren't checked against measurements, and an error of 10 kJ/mol changes one 8-fold at 300 °C. The methods share their entropies, whose error can be tenfold too, and isn't in the spread.", "200 °C": {"log10_of_the_rate_per_s": {"ωB97M-V": 0.3, "PBE0-D3(BJ)": 0.7, "r²SCAN-D4": 1.2, "ωB97M(2)": 0.3, "CCSD(T)": 0.3}, "spread_across_methods_in_powers_of_ten": 0.9, "in_ωB97M-V": {"set_by": "the saddle", "ΔH_kJ_per_mol": 25, "log10_of_the_prefactor_of_exp(−ΔH/RT)_per_s": 3.1}}, "300 °C": {"log10_of_the_rate_per_s": {"ωB97M-V": 0.8, "PBE0-D3(BJ)": 1.5, "r²SCAN-D4": 2.4, "ωB97M(2)": 0.8, "CCSD(T)": 0.8}, "spread_across_methods_in_powers_of_ten": 1.6, "in_ωB97M-V": {"set_by": "the saddle", "ΔH_kJ_per_mol": 26, "log10_of_the_prefactor_of_exp(−ΔH/RT)_per_s": 3.2}}, "400 °C": {"log10_of_the_rate_per_s": {"ωB97M-V": 1.2, "PBE0-D3(BJ)": 1.8, "r²SCAN-D4": 2.9, "ωB97M(2)": 1.2, "CCSD(T)": 1.2}, "spread_across_methods_in_powers_of_ten": 1.7, "in_ωB97M-V": {"set_by": "the saddle", "ΔH_kJ_per_mol": 27, "log10_of_the_prefactor_of_exp(−ΔH/RT)_per_s": 3.3}}}, "species": [{"species": "CaCp2", "name": "bis(cyclopentadienyl)calcium", "formula": "C10H10Ca", "spin": "singlet", "starts_relaxed": {"by the learned potential": 32, "by DFT, until clearly higher": 1}, "in_PBE0-D3(BJ)": {"bonds_to_the_centre": [{"ligand": "Cp", "count": 2, "binds": "by 5 of its 5 possible donor atoms", "distances_Å": {"Ca–C": [2.615, 2.615, 2.615, 2.616, 2.616]}, "sum_of_those_bonds'_orders": 0.38, "ligand's_intrinsic_charge_e": -0.95}], "angles_degrees": {"Cp–Ca–Cp": [179]}, "centre's_charge_e": {"intrinsic": 1.9, "Bader": 1.51}, "dipole_moment_D": 0.06, "highest_filled_level_eV": -6.33, "orbital_gap_eV": 5.65, "zero_point_energy_kJ_per_mol": 436.7, "entropy_at_298_K_J_per_mol_K": 405, "strongest_harmonic_infrared_bands_[cm⁻¹,km/mol]": [[264, 5], [381, 106], [780, 469], [1035, 94], [3233, 28]], "atoms_Å": "Ca 0.000 0.000 0.000; C 2.317 -0.862 -0.856; C 2.360 0.542 -0.989; C 2.352 1.103 0.305; C 2.303 0.046 1.238; C 2.281 -1.168 0.521; H 2.346 -1.578 -1.665; H 2.428 1.089 -1.919; H 2.412 2.156 0.540; H 2.319 0.148 2.315; H 2.278 -2.160 0.951; C -2.332 -0.711 -0.946; C -2.379 -0.995 0.435; C -2.346 0.231 1.133; C -2.279 1.272 0.183; C -2.270 0.690 -1.102; H -2.376 -1.438 -1.746; H -2.464 -1.977 0.879; H -2.401 0.352 2.206; H -2.274 2.331 0.401; H -2.259 1.224 -2.041"}}, {"species": "H2O", "name": "water", "formula": "H2O", "smiles": "O", "spin": "singlet"}, {"species": "CaCp(OH)", "name": "(cyclopentadienyl)(hydroxo)calcium", "formula": "C5H6CaO", "spin": "singlet", "starts_relaxed": {"by the learned potential": 32, "by DFT, until clearly higher": 1}, "in_PBE0-D3(BJ)": {"bonds_to_the_centre": [{"ligand": "Cp", "count": 1, "binds": "by 5 of its 5 possible donor atoms", "distances_Å": {"Ca–C": [2.628, 2.628, 2.628, 2.628, 2.628]}, "sum_of_those_bonds'_orders": 0.35, "ligand's_intrinsic_charge_e": -0.95}, {"ligand": "OH", "count": 1, "distances_Å": {"Ca–O": 2.003}, "bond_order": 0.39, "relaxed_force_constant_N_per_m": 253, "ligand's_intrinsic_charge_e": -0.95}], "angles_degrees": {"Cp–Ca–O": [180]}, "centre's_charge_e": {"intrinsic": 1.9, "Bader": 1.58}, "dipole_moment_D": 0.5, "highest_filled_level_eV": -6.44, "orbital_gap_eV": 5.51, "zero_point_energy_kJ_per_mol": 250.9, "entropy_at_298_K_J_per_mol_K": 344, "strongest_harmonic_infrared_bands_[cm⁻¹,km/mol]": [[376, 251], [604, 259], [781, 245], [1034, 55], [4014, 59]], "atoms_Å": "Ca 0.000 0.000 0.000; C 2.052 -1.606 -0.344; C 1.633 -1.807 0.989; C 1.894 -0.624 1.712; C 2.475 0.308 0.826; C 2.573 -0.299 -0.444; H 2.021 -2.340 -1.137; H 1.223 -2.722 1.394; H 1.723 -0.474 2.769; H 2.826 1.298 1.086; H 3.011 0.145 -1.328; O -1.825 0.676 -0.471; H -2.691 1.001 -0.692"}}, {"species": "CpH", "name": "cyclopentadiene", "formula": "C5H6", "smiles": "C1=CCC=C1", "spin": "singlet"}], "run_times": ["search over shapes, conformers and spins, with the learned potential OrbMol-v2, 4 runs (3 to 21 atoms): 13 to 61 s each on 4 vCPUs (AMD EPYC, Intel Xeon).", "PBE0-D3(BJ) relaxations and vibrations, in the DFT code, 2 runs (13 to 21 atoms): 112 to 175 s each on 8 vCPUs (AMD EPYC).", "single points in four functionals, with PBE0's charges and bond orders, in the DFT code, 2 runs (13 to 21 atoms): 91 to 170 s each on 8 vCPUs (AMD EPYC).", "PBE0-D3(BJ) relaxations and vibrations, in the DFT code, 2 runs (3 to 11 atoms): 7 to 23 s each on 4 vCPUs (AMD EPYC).", "single points in four functionals, with PBE0's charges and bond orders, in the DFT code, 2 runs (3 to 11 atoms): 13 to 40 s each on 4 vCPUs (AMD EPYC).", "CCSD(T) in a triple-zeta basis, and MP2 in a quadruple-zeta one, in the DFT code (21 atoms): 495 s on 32 vCPUs (Intel Xeon).", "CCSD(T) in a triple-zeta basis, and MP2 in a quadruple-zeta one, in the DFT code (3 atoms): 3 s on 4 vCPUs (AMD EPYC).", "CCSD(T) in a triple-zeta basis, and MP2 in a quadruple-zeta one, in the DFT code (13 atoms): 86 s on 16 vCPUs (AMD EPYC).", "CCSD(T) in a triple-zeta basis, and MP2 in a quadruple-zeta one, in the DFT code (11 atoms): 24 s on 8 vCPUs (AMD EPYC).", "search for the saddle point, with the learned potential OrbMol-v2 (24 atoms): 309 s on 4 vCPUs (Intel Xeon).", "PBE0-D3(BJ) saddle search and vibrations, in the DFT code (24 atoms): 136 s on 16 vCPUs (AMD EPYC).", "single points in four functionals, with PBE0's charges and bond orders, in the DFT code (24 atoms): 169 s on 16 vCPUs (AMD EPYC).", "CCSD(T) in a triple-zeta basis, and MP2 in a quadruple-zeta one, in the DFT code (24 atoms): 38 s on one H200."]}